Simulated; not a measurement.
{"series": "Wet etching of Ge(OH)₃–NH₂, with 3 further water molecules", "what_changes": "the etchant", "about": "These values are gathered from the members' own records, and the series may have further members that aren't given here. A pair of members is compared in the methods that have both. The methods disagree on it if two put it in opposite orders, each by more than any stated margin, and it's otherwise too close to tell if one is within that margin. Signs are counted likewise. A percentage is null where the mean size is within the margin. Agreement between methods doesn't show that they're right.", "quantities": [{"quantity": "the free-energy barrier at 25 °C, in kJ/mol, as the largest rise from the separate reactants, their complex or an intermediate", "methods_and_checks": ["Each cluster is a free molecule, whose name gives the bond that breaks after a dash, or as atoms 1 and 2 of its SMILES, and one step's rate isn't a film's etch rate. The functionals' values are def2-TZVPD single points by PySCF 2.15.1, in SMD water unless another continuum is named, on B3LYP-D4's structures, which a learned potential proposed, and with B3LYP-D4's vibrations. Any CCSD(T) is Psi4 1.11's DLPNO, with MP2's correction to the basis limit and ωB97M-V's solvation. The separate reactants are the cluster alone, and the etchant with its waters, each at 1 mol/L but for water, which is pure. Every method's barrier is along the path whose top is the lowest found by ωB97M-V, though it may start from a minimum beside that path, and every method's highest free energy is on that same path, which needn't be the lowest by the other methods. These calculations missed their check against measurements. ωB97M-V's barriers are 13 kJ/mol (17%) off on average for molecules in water, and order 49 of 53 clearly different pairs rightly, but its differences are about as far off as the measured ones are large. Against films' etch rates it's 27 kJ/mol (30%) off for Si, Ge and their compounds, and 44 (54%) too low for metals' oxides. It orders only 24 of 35 clear pairs of films rightly, and wrongly makes nitride faster than silica in dilute HF, and Ge slower than Si in H₂O₂.", {"for": ["OH⁻", "H₃O⁺ (hydrolysis)"], "about": "Water's own path also runs in such a bath, so a barrier above water's doesn't mean that this etchant slows the step."}, {"for": ["HF with H₃O⁺", "HCl"], "about": "The etchant's parts start together, and the cost of bringing them together from a dilute bath is left out."}], "members": [{"member": "water", "note": "Associative.", "ωB97M-V": 44.8, "PBE0-D3(BJ)": 37.5, "r²SCAN-D4": 23.7, "LC-ωPBE-D3(BJ)": 45.5, "ωB97M-V in C-PCM": 42.9}, {"member": "OH⁻", "note": "Associative.", "ωB97M-V": 28.5, "PBE0-D3(BJ)": 30.8, "r²SCAN-D4": 27.6, "LC-ωPBE-D3(BJ)": 33.8, "ωB97M-V in C-PCM": 24.8}, {"member": "H₃O⁺ (hydrolysis)", "note": "Associative.", "ωB97M-V": 48.2, "PBE0-D3(BJ)": 41.3, "r²SCAN-D4": 45.0, "LC-ωPBE-D3(BJ)": 47.2, "ωB97M-V in C-PCM": 48.1}, {"member": "HF", "note": "Associative. Its record lists a doubt.", "ωB97M-V": 35.6, "r²SCAN-D4": 37.2, "LC-ωPBE-D3(BJ)": 37.8, "ωB97M-V in C-PCM": 37.1}, {"member": "F⁻", "note": "Associative.", "ωB97M-V": 38.4, "PBE0-D3(BJ)": 37.2, "r²SCAN-D4": 23.8, "LC-ωPBE-D3(BJ)": 46.1, "CCSD(T)": 52.3, "ωB97M-V in C-PCM": 31.3}, {"member": "HF₂⁻", "note": "Associative.", "ωB97M-V": 36.9, "PBE0-D3(BJ)": 32.5, "LC-ωPBE-D3(BJ)": 40.6, "ωB97M-V in C-PCM": 39.1}, {"member": "HF with H₃O⁺", "note": "Associative. Its zero leaves out the coming together of HF and H₃O⁺ from a dilute bath, whose free energy is +21 kJ/mol by ωB97M-V at 1 mol/L, from three waters round each.", "ωB97M-V": 53.6, "PBE0-D3(BJ)": 55.2, "r²SCAN-D4": 57.7, "LC-ωPBE-D3(BJ)": 58.3, "ωB97M-V in C-PCM": 57.6}, {"member": "H₃PO₄", "note": "Associative.", "ωB97M-V": 41.9, "PBE0-D3(BJ)": 41.8, "r²SCAN-D4": 45.7, "LC-ωPBE-D3(BJ)": 45.5, "ωB97M-V in C-PCM": 37.3}, {"member": "HCl", "note": "Associative. Its zero leaves out the coming together of Cl⁻ and H₃O⁺ from a dilute bath, whose free energy is +22 kJ/mol by ωB97M-V at 1 mol/L, from three waters round each.", "ωB97M-V": 37.1, "PBE0-D3(BJ)": 37.6, "r²SCAN-D4": 43.3, "LC-ωPBE-D3(BJ)": 38.5}, {"member": "H₂O₂, keeping its O–O bond", "note": "Associative.", "ωB97M-V": 51.9, "PBE0-D3(BJ)": 47.2, "r²SCAN-D4": 43.1, "LC-ωPBE-D3(BJ)": 48.8, "ωB97M-V in C-PCM": 54.2}]}, {"quantity": "the path's highest free energy above the separate reactants at 25 °C, in kJ/mol", "methods_and_checks": ["Each cluster is a free molecule, whose name gives the bond that breaks after a dash, or as atoms 1 and 2 of its SMILES, and one step's rate isn't a film's etch rate. The functionals' values are def2-TZVPD single points by PySCF 2.15.1, in SMD water unless another continuum is named, on B3LYP-D4's structures, which a learned potential proposed, and with B3LYP-D4's vibrations. Any CCSD(T) is Psi4 1.11's DLPNO, with MP2's correction to the basis limit and ωB97M-V's solvation. The separate reactants are the cluster alone, and the etchant with its waters, each at 1 mol/L but for water, which is pure. Every method's barrier is along the path whose top is the lowest found by ωB97M-V, though it may start from a minimum beside that path, and every method's highest free energy is on that same path, which needn't be the lowest by the other methods. These calculations missed their check against measurements. ωB97M-V's barriers are 13 kJ/mol (17%) off on average for molecules in water, and order 49 of 53 clearly different pairs rightly, but its differences are about as far off as the measured ones are large. Against films' etch rates it's 27 kJ/mol (30%) off for Si, Ge and their compounds, and 44 (54%) too low for metals' oxides. It orders only 24 of 35 clear pairs of films rightly, and wrongly makes nitride faster than silica in dilute HF, and Ge slower than Si in H₂O₂.", {"for": ["OH⁻", "H₃O⁺ (hydrolysis)"], "about": "Water's own path also runs in such a bath, so a barrier above water's doesn't mean that this etchant slows the step."}, {"for": ["HF with H₃O⁺", "HCl"], "about": "The etchant's parts start together, and the cost of bringing them together from a dilute bath is left out."}], "members": [{"member": "water", "ωB97M-V": 44.8, "PBE0-D3(BJ)": 37.5, "r²SCAN-D4": 21.6, "LC-ωPBE-D3(BJ)": 45.5, "ωB97M-V in C-PCM": 42.9}, {"member": "OH⁻", "ωB97M-V": 27.9, "PBE0-D3(BJ)": 26.9, "r²SCAN-D4": 17.6, "LC-ωPBE-D3(BJ)": 33.8, "ωB97M-V in C-PCM": 20.2}, {"member": "H₃O⁺ (hydrolysis)", "ωB97M-V": 22.1, "PBE0-D3(BJ)": 18.8, "r²SCAN-D4": 11.9, "LC-ωPBE-D3(BJ)": 26.8, "ωB97M-V in C-PCM": 19.4}, {"member": "HF", "ωB97M-V": 13.5, "PBE0-D3(BJ)": 10.3, "r²SCAN-D4": -0.8, "LC-ωPBE-D3(BJ)": 14.1, "ωB97M-V in C-PCM": 14.3}, {"member": "F⁻", "ωB97M-V": 38.4, "PBE0-D3(BJ)": 37.2, "r²SCAN-D4": 23.8, "LC-ωPBE-D3(BJ)": 46.1, "CCSD(T)": 52.3, "ωB97M-V in C-PCM": 31.3}, {"member": "HF₂⁻", "ωB97M-V": 36.9, "PBE0-D3(BJ)": 32.5, "r²SCAN-D4": 16.0, "LC-ωPBE-D3(BJ)": 40.6, "ωB97M-V in C-PCM": 39.1}, {"member": "HF with H₃O⁺", "ωB97M-V": -5.1, "PBE0-D3(BJ)": -0.8, "r²SCAN-D4": -7.9, "LC-ωPBE-D3(BJ)": 3.4, "ωB97M-V in C-PCM": -4.9}, {"member": "H₃PO₄", "ωB97M-V": 5.0, "PBE0-D3(BJ)": 1.2, "r²SCAN-D4": -5.3, "LC-ωPBE-D3(BJ)": 7.4, "ωB97M-V in C-PCM": 6.2}, {"member": "HCl", "ωB97M-V": -8.0, "PBE0-D3(BJ)": -2.7, "r²SCAN-D4": -5.8, "LC-ωPBE-D3(BJ)": -2.8, "ωB97M-V in C-PCM": -12.4}, {"member": "H₂O₂, keeping its O–O bond", "ωB97M-V": 51.9, "PBE0-D3(BJ)": 39.5, "r²SCAN-D4": 23.3, "LC-ωPBE-D3(BJ)": 48.8, "ωB97M-V in C-PCM": 50.6}], "agreement": {"margin": 4.0, "all methods": {"on_each_member's_sign": {"agree": 6, "disagree": 1, "too_close_to_tell": 3}, "on_each_pair's_order": {"agree": 34, "disagree": 1, "too_close_to_tell": 10}}, "PBE0-D3(BJ) against ωB97M-V": {"on_each_member's_sign": {"agree": 7, "disagree": 0, "too_close_to_tell": 3}, "on_each_pair's_order": {"agree": 38, "disagree": 0, "too_close_to_tell": 7}, "mean_difference": -2.7, "mean_absolute_difference_as_percent_of_the_mean_size": 18.2, "mean_absolute_difference_in_changes_between_members_as_percent_of_their_mean_size": 23.5}, "r²SCAN-D4 against ωB97M-V": {"on_each_member's_sign": {"agree": 8, "disagree": 1, "too_close_to_tell": 1}, "on_each_pair's_order": {"agree": 36, "disagree": 0, "too_close_to_tell": 9}, "mean_difference": -13.3, "mean_absolute_difference_as_percent_of_the_mean_size": 54.2, "mean_absolute_difference_in_changes_between_members_as_percent_of_their_mean_size": 43.3}, "LC-ωPBE-D3(BJ) against ωB97M-V": {"on_each_member's_sign": {"agree": 8, "disagree": 0, "too_close_to_tell": 2}, "on_each_pair's_order": {"agree": 39, "disagree": 0, "too_close_to_tell": 6}, "mean_difference": 3.63, "mean_absolute_difference_as_percent_of_the_mean_size": 16.8, "mean_absolute_difference_in_changes_between_members_as_percent_of_their_mean_size": 16.7}, "ωB97M-V in C-PCM against ωB97M-V": {"on_each_member's_sign": {"agree": 10, "disagree": 0}, "on_each_pair's_order": {"agree": 41, "disagree": 0, "too_close_to_tell": 4}, "mean_difference": -2.07, "mean_absolute_difference_as_percent_of_the_mean_size": 11.6, "mean_absolute_difference_in_changes_between_members_as_percent_of_their_mean_size": 16.1}}}, {"quantity": "the free energy of the whole reaction with the neutral reagent, between separate molecules with no explicit water at 25 °C, in kJ/mol", "methods_and_checks": ["Each cluster is a free molecule, whose name gives the bond that breaks after a dash, or as atoms 1 and 2 of its SMILES, and one step's rate isn't a film's etch rate. The functionals' values are def2-TZVPD single points by PySCF 2.15.1, in SMD water unless another continuum is named, on B3LYP-D4's structures, which a learned potential proposed, and with B3LYP-D4's vibrations. Any CCSD(T) is Psi4 1.11's DLPNO, with MP2's correction to the basis limit and ωB97M-V's solvation. The separate reactants are the cluster alone, and the etchant with its waters, each at 1 mol/L but for water, which is pure.", "Against eight measured equilibria, ωB97M-V's net reactions are 28 kJ/mol (109%) too favourable for the four in which HF replaces a borate's OH, and 6 (47%) off on average for the rest.", {"for": ["HF"], "about": "Against the NBS tables (Wagman et al., J. Phys. Chem. Ref. Data 11, Suppl. 2, 1982), ωB97M-V in SMD hydrates a lone HF 14 kJ/mol (43%) too weakly, and a water 4 kJ/mol (16%) too strongly, which by itself makes the side with HF too high."}], "members": [{"member": "water", "ωB97M-V": -22.3, "PBE0-D3(BJ)": -21.0, "r²SCAN-D4": -26.4, "LC-ωPBE-D3(BJ)": -20.1, "CCSD(T)": -21.3, "ωB97M-V in C-PCM": -26.4}, {"member": "HF", "ωB97M-V": -44.2, "PBE0-D3(BJ)": -41.6, "r²SCAN-D4": -49.9, "LC-ωPBE-D3(BJ)": -41.8, "CCSD(T)": -39.9, "ωB97M-V in C-PCM": -45.4}, {"member": "H₃PO₄", "ωB97M-V": -16.1, "PBE0-D3(BJ)": -15.3, "r²SCAN-D4": -18.9, "LC-ωPBE-D3(BJ)": -14.9, "CCSD(T)": -15.1, "ωB97M-V in C-PCM": -18.8}, {"member": "HCl", "ωB97M-V": -48.6, "PBE0-D3(BJ)": -52.4, "r²SCAN-D4": -53.7, "LC-ωPBE-D3(BJ)": -45.0, "CCSD(T)": -46.3, "ωB97M-V in C-PCM": -48.3}, {"member": "H₂O₂, keeping its O–O bond", "ωB97M-V": -1.0, "PBE0-D3(BJ)": 1.2, "r²SCAN-D4": -7.9, "LC-ωPBE-D3(BJ)": 3.4, "CCSD(T)": -1.7, "ωB97M-V in C-PCM": -6.0}], "agreement": {"margin": 4.0, "all methods": {"on_each_member's_sign": {"agree": 4, "disagree": 0, "too_close_to_tell": 1}, "on_each_pair's_order": {"agree": 9, "disagree": 0, "too_close_to_tell": 1}}, "PBE0-D3(BJ) against ωB97M-V": {"on_each_member's_sign": {"agree": 4, "disagree": 0, "too_close_to_tell": 1}, "on_each_pair's_order": {"agree": 10, "disagree": 0}, "mean_difference": 0.62, "mean_absolute_difference_as_percent_of_the_mean_size": 8.1, "mean_absolute_difference_in_changes_between_members_as_percent_of_their_mean_size": 11.5}, "r²SCAN-D4 against ωB97M-V": {"on_each_member's_sign": {"agree": 4, "disagree": 0, "too_close_to_tell": 1}, "on_each_pair's_order": {"agree": 9, "disagree": 0, "too_close_to_tell": 1}, "mean_difference": -4.92, "mean_absolute_difference_as_percent_of_the_mean_size": 18.6, "mean_absolute_difference_in_changes_between_members_as_percent_of_their_mean_size": 7.9}, "LC-ωPBE-D3(BJ) against ωB97M-V": {"on_each_member's_sign": {"agree": 4, "disagree": 0, "too_close_to_tell": 1}, "on_each_pair's_order": {"agree": 9, "disagree": 0, "too_close_to_tell": 1}, "mean_difference": 2.76, "mean_absolute_difference_as_percent_of_the_mean_size": 10.4, "mean_absolute_difference_in_changes_between_members_as_percent_of_their_mean_size": 6.3}, "CCSD(T) against ωB97M-V": {"on_each_member's_sign": {"agree": 4, "disagree": 0, "too_close_to_tell": 1}, "on_each_pair's_order": {"agree": 10, "disagree": 0}, "mean_difference": 1.58, "mean_absolute_difference_as_percent_of_the_mean_size": 7.0, "mean_absolute_difference_in_changes_between_members_as_percent_of_their_mean_size": 9.2}, "ωB97M-V in C-PCM against ωB97M-V": {"on_each_member's_sign": {"agree": 4, "disagree": 0, "too_close_to_tell": 1}, "on_each_pair's_order": {"agree": 9, "disagree": 0, "too_close_to_tell": 1}, "mean_difference": -2.54, "mean_absolute_difference_as_percent_of_the_mean_size": 10.1, "mean_absolute_difference_in_changes_between_members_as_percent_of_their_mean_size": 10.9}}}]}